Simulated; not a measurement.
{"subject": "Segregation of Cu in place of W to the (112)[1-10] symmetric tilt boundary of WSi2 (C11b)", "series": ["Guests in place of W at the (112)[1-10] symmetric tilt boundary of WSi2 (C11b), in which the guest changes", "Cu in place of W at the grain boundaries of WSi2 (C11b), in which the boundary changes"], "method": "Plane-wave PAW r²SCAN, at a cutoff of 450 eV, with no spin–orbit coupling, zero-point energy or entropy. The periodic cell has 168 sites and one guest for every 0.82 nm² of the boundary, 9.1 Å from its images. Its size is fixed, and its second boundary, whose atoms are held, is 14.1 Å away. The learned potential PET-MAD proposed forms at the boundary from 24 starts. r²SCAN relaxed 4 of those forms, mostly the likeliest to be lowest. The perfect crystal, in a cell of 81 sites, was searched likewise. Throughout, the perfect crystal included, the guest replaces one W atom. It may prefer another sort of site, which isn't compared here. A guest beside a vacancy wasn't tried, and a large one may lie lower there. Relaxations ran to 0.015 eV/Å, looser than the program's default, on 5 k-points with a Gaussian smearing of 0.25 eV. Each energy is a single point on 24 k-points, at a smearing of 0.15 eV, with a search for lower electronic states, extrapolated to no smearing. In those the program solves a few k-points and interpolates to the rest, which isn't its default, and the search's trials take a coarser mesh. The other cells' meshes are about as dense. The other methods are such single points on r²SCAN's lowest structures, scaled to their own volume of WSi2: PBEsol (360 eV, lengths × 0.9988) and RPBE (360 eV, lengths × 1.011). Neighbours are an element's atoms up to 1.25 times as far as its nearest. A Bader charge is left out where the program warned that the basins are ill-defined. A segregation energy is a form's energy less that of the guest's lowest form in the perfect crystal, so a negative one means that the boundary binds it. The perfect crystal's lowest form was also relaxed in r²SCAN in a cell of 432 sites. That changes its lowest energy by -0.04 eV in r²SCAN, -0.03 eV in PBEsol and -0.04 eV in RPBE, and the segregation energies count from there. Whether the guest would dissolve or precipitate isn't tested.", "known_errors": "In our tests on 6 cases in conducting compounds, twice the area moved the lowest segregation energy by 0.03 eV on average (3% of the mean size, and at most 0.05 eV), and the change in the work of separation by 0.02 eV on average (2% of the mean size, and at most 0.03 eV). Harder searches on other potentials found a form over 0.05 eV lower, in the bulk or at the boundary, in 1 of 20 random cases, and on the faces in 1 of 20. The wider cells were of NiAl, RuAl and TiN, the searches were in those, ZrN and TaN, and neither had a silicide or an antisite. In MoSi2 and WSi2 a defect's energy can converge slowly with the cell's size. So a weak binding's sign may differ at a lower coverage. ", "lab_check": "Too few measurements could be compared to pass or fail our segregation energies in conducting compounds. Against the only one, a loosely measured free energy in NiAl, r²SCAN bound the guest too strongly, by 438% of the measured size.", "clean_boundary": {"method": "r²SCAN", "crystal": "C11b", "disorientation_deg": 60.27, "energy_J_m2": 1.663, "excess_volume_A": 0.39, "work_of_separation_J_m2": 3.43, "roomiest_hole_radius_A": 2.3, "roomiest_hole_radius_in_the_bulk_A": 1.74, "repeat_in_coincidence_cells": 1, "found_by": "A search of 8,055 trials on interatomic potentials, ranked by the learned PET-MAD, varied the grains' slide, the boundary's number of atoms and its repeat, at the crystal's composition. r²SCAN relaxed the lowest candidates, and this is the lowest of those that ended soundly, or the simplest that ties with it. Another form lies within 3% of its energy."}, "in_the_perfect_crystal": [{"form": "in place of W", "r²SCAN": {"site_without_the_guest": {"neighbours": "10 Si at a mean 2.61 Å and 4 W at a mean 3.21 Å", "Voronoi_volume_A3": 13.4}, "guest_to_neighbours_A": {"Si": [2.62, 2.62, 2.62, 2.62, 2.62, 2.62, 2.62, 2.62, 2.63, 2.63], "W": [3.23, 3.23, 3.24, 3.24]}, "guest_Voronoi_volume_A3": 13.5, "largest_move_of_the_host_A": 0.02, "guest_Bader_charge_e": 0.06}}], "at_the_boundary": [{"form": "in place of W, 2.2 Å from the plane (the tightest site)", "such_places_per_nm2": 9.75, "r²SCAN": {"site_without_the_guest": {"neighbours": "9 Si at a mean 2.59 Å and 4 W at a mean 3.27 Å", "Voronoi_volume_A3": 14.6}, "guest_to_neighbours_A": {"Si": [2.44, 2.45, 2.48, 2.5, 2.64, 2.65, 2.67, 2.68, 2.73], "W": [2.98, 2.98, 3.63, 3.63]}, "guest_Voronoi_volume_A3": 14.1, "largest_move_of_the_host_A": 0.18, "guest_Bader_charge_e": -0.04, "segregation_energy_eV": -0.48}}, {"form": "in place of W, on the plane (the roomiest site)", "such_places_per_nm2": 4.88, "r²SCAN": {"site_without_the_guest": {"neighbours": "10 Si at a mean 2.69 Å and 4 W at a mean 3.38 Å", "Voronoi_volume_A3": 15.7}, "guest_off_that_site_A": 0.67, "guest_to_neighbours_A": {"Si": [2.44, 2.45, 2.46, 2.46, 2.83, 2.83, 2.94, 2.94], "W": [2.95, 2.95]}, "guest_Voronoi_volume_A3": 16.0, "largest_move_of_the_host_A": 0.12, "segregation_energy_eV": -0.38}}], "lowest_form": {"segregation_energy_eV": {"r²SCAN": -0.48, "PBEsol": -0.4, "RPBE": -0.33}, "agreement": "The methods agree on the sign. In r²SCAN, PBEsol and RPBE the boundary binds the guest. They span 0.15 eV, or 31% of the largest."}, "cohesion": {"method": "The cell is parted at the weakest cut that was found for the clean boundary (others may be as weak) by 13 Å of vacuum, with a dipole correction, and relaxed. The change in the work of separation is the guest's energy on the faces less that in its lowest form at the boundary (Rice and Wang's measure), so a positive one strengthens it and a negative one embrittles it. This is ideal brittle parting, with no plasticity, and it matters only as far as the guest gathers there. r²SCAN relaxed 2 of the potential's forms on the faces.", "lab_check": "Too few measurements could be compared to pass or fail our changes to cohesion in conducting compounds. r²SCAN had the right sign for 0 of 2 guests that mechanical tests find to strengthen NiAl's boundaries, or for 2 of 2 with the guest left where the cut finds it. No other compound was checked.", "with_the_guest_in_its_lowest_form_on_or_just_under_either_face": {"form": "in place of W, 1.1 Å beneath the outermost plane of a face that ends in Si, though open to the vacuum", "r²SCAN": {"site_without_the_guest": {"neighbours": "7 Si at a mean 2.55 Å and 2 W at a mean 3.15 Å"}, "guest_to_neighbours_A": {"Si": [2.38, 2.48, 2.5, 2.56, 2.56, 2.62, 2.62], "W": [2.98, 2.98]}, "largest_move_of_the_host_A": 0.17, "guest_Bader_charge_e": -0.12, "change_in_work_function_eV": 0.1, "segregation_energy_eV": -2.57}}, "with_the_guest_left_where_that_cut_finds_it": {"form": "in place of W, 1.1 Å beneath the outermost plane of a face that ends in Si, though open to the vacuum", "r²SCAN": {"site_without_the_guest": {"neighbours": "7 Si at a mean 2.55 Å and 2 W at a mean 3.14 Å"}, "guest_to_neighbours_A": {"Si": [2.39, 2.48, 2.5, 2.56, 2.56, 2.62, 2.62], "W": [2.97, 2.97]}, "largest_move_of_the_host_A": 0.17, "guest_Bader_charge_e": -0.12, "change_in_work_function_eV": 0.11, "segregation_energy_eV": -2.56}, "change_in_work_of_separation_eV_per_guest": {"r²SCAN": -2.08, "PBEsol": -2.08, "RPBE": -1.92}}}, "structure": {"about": "The lowest form at the boundary, relaxed in r²SCAN, in Å, from the guest outwards. The boundary is normal to z.", "cell": [[9.084, 0.0, 0.0], [4.542, 9.029, 0.0], [0.0, 0.0, 28.266]], "atoms": "Cu 0.00 0.00 0.00; Si 0.00 -2.12 -1.19; Si 0.00 0.12 -2.45; Si 0.00 -2.13 1.27; Si 0.00 2.20 1.19; Si -2.28 1.30 -0.33; Si 2.29 1.30 -0.33; Si -2.30 -0.85 1.06; Si 2.31 -0.85 1.06; Si 0.00 2.47 -1.17; W -2.25 -0.95 -1.70; W 2.26 -0.95 -1.70; W -2.36 1.38 2.39; W 2.36 1.38 2.39; Si -2.27 -3.20 -0.36; Si 2.28 -3.20 -0.36; Si -2.27 1.30 -3.03; Si 2.28 1.30 -3.03; Si 0.00 -2.12 3.51; Si 0.00 2.36 3.45; W 0.00 -2.11 -3.73; W 0.00 -4.32 0.17; W 0.00 2.40 -3.68; Si -2.26 3.65 1.07; Si 2.27 3.65 1.07; Si -2.27 -0.85 3.73; Si 2.28 -0.85 3.73; W -2.26 3.54 -1.70; W 2.26 3.54 -1.70; W -2.26 -3.14 2.37; W 2.26 -3.14 2.38; W 4.55 0.18 0.17; W 0.00 0.17 4.60; Si 0.00 -4.36 -2.37; Si -2.27 -3.22 -3.03; Si 2.27 -3.22 -3.03; Si -2.27 -0.98 -4.34; Si 2.28 -0.98 -4.34; Si 0.00 0.15 -5.04; Si -4.54 -2.09 -1.15; Si 4.55 0.17 -2.37; Si -4.54 -2.15 1.28; Si 4.55 2.42 -1.16; Si 4.55 2.39 1.27; Si -2.26 3.66 3.72; Si 2.27 3.66 3.72; Si -2.27 1.31 5.15; Si 2.28 1.31 5.15; Si -2.27 3.53 -4.33; Si 2.28 3.53 -4.33; Si -4.54 -2.13 3.52; W -2.27 1.28 -5.63; W 2.27 1.28 -5.63; W -4.54 -2.09 -3.69; Si 4.55 2.37 3.52; W -4.54 -4.35 0.19; Si 0.00 -2.09 5.94; W 0.00 -4.33 4.60; W 4.55 2.42 -3.71; Si 0.00 2.42 5.93; Si -2.26 -3.20 5.15; Si 2.27 -3.20 5.15; W 4.55 0.17 4.61; Si 0.00 -4.36 -5.03; Si 0.00 -2.13 -6.33; Si -4.54 -4.34 -2.36; Si 0.00 2.39 -6.32; Si 4.55 0.16 -5.03; W -2.27 -3.24 -5.63; W 2.28 -3.24 -5.63; W -2.27 -0.96 6.48; W 2.27 -0.96 6.48; Si 0.00 0.17 7.14; Si -2.27 -0.98 -6.99; Si 2.28 -0.98 -6.99; W 0.01 0.14 -7.64; W -2.27 3.56 6.48; W 2.27 3.56 6.48; Si -4.54 -2.09 5.94; W -4.54 -4.34 4.58; Si 4.55 2.43 5.94; Si -4.54 -4.36 -5.02; Si -4.54 -2.12 -6.32; Si 4.55 2.39 -6.32; Si -2.26 3.53 -6.99; Si 2.27 3.53 -6.99; Si -2.27 1.30 7.81; Si 2.27 1.30 7.81; Si 0.00 -4.35 7.14; Si 4.55 0.16 7.15; Si -2.27 1.27 -8.19; Si 2.28 1.27 -8.19; Si -2.27 -3.21 7.81; Si 2.28 -3.21 7.81; W 0.00 -2.10 8.49; W 0.01 -4.38 -7.64; W 0.00 2.42 8.48; W 4.55 0.14 -7.64; Si -2.27 -3.24 -8.19; Si 2.28 -3.24 -8.19; Si 0.01 -2.13 -8.99; Si 0.01 2.39 -8.99; Si -2.27 -0.98 9.10; Si 2.27 -0.98 9.10; Si -4.54 -4.35 7.14; Si 0.00 0.16 9.80; W -2.27 -0.99 -9.53; W 2.28 -0.99 -9.53; W -4.54 -2.10 8.49; W -4.54 -4.38 -7.64; W 4.55 2.42 8.49; Si -2.27 3.54 9.10; Si 2.27 3.54 9.10; Si -4.54 -2.13 -8.98; Si 4.55 2.39 -8.99; Si 0.01 0.05 -10.41; W -2.27 3.52 -9.53; W 2.28 3.52 -9.53; Si 0.00 -4.35 9.80; W -2.27 1.28 10.41; W 2.28 1.28 10.41; Si 4.55 0.16 9.80; Si -2.27 1.32 -10.63; Si 2.28 1.32 -10.63; W -2.27 -3.23 10.41; W 2.28 -3.23 10.41; Si 0.00 -2.12 11.09; Si 0.01 -4.47 -10.41; Si -2.27 -3.19 -10.63; Si 2.28 -3.19 -10.63; Si 0.00 2.39 11.09; Si 4.55 0.05 -10.41; Si -4.54 -4.35 9.80; W 0.01 -2.17 -11.75; W 0.01 2.35 -11.75; Si -2.27 -0.98 11.76; Si 2.28 -0.98 11.76; Si -4.54 -2.12 11.09; Si -4.54 -4.47 -10.41; Si 4.55 2.39 11.10; W 0.01 0.14 12.42; Si -2.27 3.53 11.76; Si 2.28 3.53 11.76; W -4.54 -2.17 -11.75; W 4.55 2.35 -11.75; Si 0.01 0.05 -13.09; Si -2.27 1.32 -12.86; Si 2.28 1.32 -12.86; W 0.01 -4.37 12.42; Si -2.27 1.28 12.96; Si 2.28 1.28 12.96; W 4.55 0.14 12.42; Si -2.27 -3.19 -12.86; Si 2.28 -3.19 -12.86; Si -2.27 -3.24 12.96; Si 2.28 -3.24 12.96; Si 0.01 -4.47 -13.09; Si 4.55 0.05 -13.09; Si 0.01 -2.13 13.75; W -4.54 -4.37 12.42; Si 0.01 2.39 13.75; W -2.27 -0.99 -13.96; W 2.28 -0.99 -13.96; Si -4.54 -4.47 -13.09; W -2.27 3.52 -13.96; W 2.28 3.52 -13.96; Si -4.54 -2.13 13.75; Si 4.55 2.39 13.75"}, "run_times": ["relaxations with the learned potential PET-MAD, which propose the guest's sites, 3 runs (81 to 168 atoms): 75 to 118 s each on 16 vCPUs (AMD EPYC).", "r²SCAN relaxation, 13 runs (81 to 168 atoms): 51 to 1,072 s each on 8 vCPUs (AMD EPYC, Intel Xeon).", "r²SCAN single point, with a search for lower electronic states, in the DFT code, 4 runs (81 atoms): 228 to 267 s each on 8 vCPUs (AMD EPYC).", "PBEsol stresses of the perfect crystal, for its lattice, in the DFT code (3 atoms): 22 s on 16 vCPUs (AMD EPYC).", "PBEsol single point, with a search for lower electronic states, in the DFT code, 4 runs (81 atoms): 102 to 170 s each on 8 vCPUs (AMD EPYC).", "RPBE stresses of the perfect crystal, for its lattice, in the DFT code (3 atoms): 25 s on 16 vCPUs (AMD EPYC).", "RPBE single point, with a search for lower electronic states, in the DFT code, 4 runs (81 atoms): 116 to 337 s each on 8 vCPUs (AMD EPYC, Intel Xeon, Intel Xeon Platinum 8259CL).", "r²SCAN single point, with a search for lower electronic states, in the DFT code, 3 runs (168 atoms): 905 to 1,838 s each on 16 vCPUs (Intel Xeon, Intel Xeon 6975P-C).", "PBEsol single point, with a search for lower electronic states, in the DFT code, 5 runs (168 atoms): 372 to 755 s each on 16 vCPUs (AMD EPYC, Intel Xeon).", "RPBE single point, with a search for lower electronic states, in the DFT code, 5 runs (168 atoms): 386 to 555 s each on 16 vCPUs (AMD EPYC, Intel Xeon).", "r²SCAN single point, with a search for lower electronic states, in the DFT code, in which at least one calculation stopped for want of memory, 3 runs: 126 to 517 s each on 16 vCPUs (AMD EPYC, Intel Xeon).", "r²SCAN single point, with a search for lower electronic states, in the DFT code, 3 runs (168 atoms): 564 to 889 s each on 32 vCPUs (Intel Xeon).", "r²SCAN relaxation (432 atoms): 24 s on one H100.", "r²SCAN single point, with a search for lower electronic states, in the DFT code, 2 runs (432 atoms): 64 s each on one H100.", "PBEsol single point, with a search for lower electronic states, in the DFT code, 2 runs (432 atoms): 32 to 33 s each on one H100.", "RPBE single point, with a search for lower electronic states, in the DFT code, 2 runs (432 atoms): 37 s each on one H100."]}